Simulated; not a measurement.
{"formula": "KBOF2", "space_group": "P2_1/c", "property": "point defect", "of": {"defect": "N on O's site", "site": ["O", "4e", 0.1414, 0.2386, 0.6256]}, "method": {"name": "r²SCAN supercell at one k-point, searched from several starting structures in PBEsol, corrected for its size, and set against HSE06's band edges", "program": "VASP 6.6.1, with our DFT code for the band edges and the permittivity, and pydefect 0.10.1 for the correction", "known_error": "Twenty-four acceptors' levels were 0.26 eV from measured ones on average, and mostly too deep; formation energies were 0.5 eV off for Schottky and Frenkel pairs, nearly all in halides, and a like calculation of neutral oxygen vacancies was 0.8 eV off."}, "notes": ["Charges from +1 to −1 were calculated, in a supercell of 120 atoms whose images lie 11.9 Å apart. There, at one mean-value k-point, away from Γ, VASP relaxed twelve defect structures with PBEsol, and then, with r²SCAN, the best at each charge that the defect held. A relaxation stops, often at its first step in the second functional, once it is predicted to gain under 4 meV more in the first or 8 meV in the second, and that gain is counted. One that runs out of steps may have up to 50 meV left. The size correction (after Kumagai and Oba) uses a static permittivity of 4.8 to 5.6 by axis. Of three sites it is on the one that is lowest at a charge of −1, by 0.20 and 0.21 eV in PBEsol. Its other charges were started only there, and on another site its levels may differ.", "Only the nearest neighbours are listed, so longer bonds may be left out.", "The remaining notes are on the crystal's structure and ground state.", "The gap in r²SCAN is typically 20 to 30% too narrow, by our tests."], "caution": "Some of these results are doubtful; see the notes after them.", "structure": {"cell": {"a": 9.732, "b": 6.919, "c": 15.077, "beta": 128.7}, "sites": [["K", "4e", 0.1039, 0.0928, 0.431], ["K", "4e", 0.2852, 0.5664, 0.5823], ["K", "4e", 0.347, 0.7163, 0.8527], ["B", "4e", 0.0844, 0.1476, 0.1762], ["B", "4e", 0.2859, 0.1079, 0.6913], ["B", "4e", 0.346, 0.2332, 0.8654], ["O", "4e", 0.1414, 0.2386, 0.6256], ["O", "4e", 0.1999, 0.1392, 0.2967], ["O", "4e", 0.3576, 0.0828, 0.8062], ["F", "4e", 0.051, 0.549, 0.6313], ["F", "4e", 0.0896, 0.7152, 0.3665], ["F", "4e", 0.2292, 0.5818, 0.1357], ["F", "4e", 0.3431, 0.1514, 0.9531], ["F", "4e", 0.421, 0.1662, 0.6827], ["F", "4e", 0.4902, 0.6547, 0.0692]], "relaxed_in": "r²SCAN", "starting_structure": "a measured one from the Crystallography Open Database"}, "values": {"stable_charges": null, "transition_levels": null, "formation_energy_with_fermi_level_at_valence_band_top_eV": null, "formation_energy_with_fermi_level_in_mid_gap_eV": null}, "ground_state": {"method": "r²SCAN", "program": "our DFT code", "energy_above_hull_meV_per_atom": 0, "magnetic_order": "none"}, "notes_on_the_results": {"notes": ["The band edges are HSE06's, by our DFT code, 8.1 eV apart. Aligned by the mean electrostatic potential, HSE06's valence-band top lies 0.93 eV below r²SCAN's, and its conduction-band bottom 0.23 eV above r²SCAN's, whose gap is 6.96 eV with the supercell's settings. Unless it is said below, a deep level stays put while those edges move, so its depth changes by that edge's shift.", "The defect's levels aren't settled, since at a charge of +1 a run didn't finish or didn't settle.", "The study goes on without counting those runs of the defect, so none of the numbers below is settled. As the Fermi level rises through the gap, the defect's charge goes from +1 to 0, then −1. (+1/0) lies 0.83 eV above the valence-band top and 7.28 eV below the conduction-band bottom. (0/−1) lies 4.21 eV above the valence-band top and 3.90 eV below the conduction-band bottom. A missing state could only deepen the acceptor level.", "At a charge of −1, it has 2 B at 1.42 Å, where O had 2 B at 1.43 Å. At a charge of 0, with one unpaired electron and 78% of the atoms' spin on one N, it has 2 B at 1.50 Å, where O had 2 B at 1.43 Å. At a charge of +1, it has 2 B at 1.48 to 1.56 Å and 1 F at 1.53 Å, where O had 2 B at 1.43 Å, and lies 0.4 Å off the site, and one F atom has moved 1.0 Å towards the defect's site.", "Formation energy, not settled: 2.71 eV with the Fermi level in mid-gap (1.88 eV at the valence-band top and −1.19 eV at the conduction-band bottom), under the conditions of growth that favour the defect most, with chemical potentials, counted from the elements at 0 K, of −1.03 eV for N and −3.40 eV for O, in equilibrium with N₂ gas at 1000 K and 1 bar, solid KF from the Materials Project, solid KBF₄ from the Materials Project and solid BN from the Materials Project. Where the energy is below zero, the defect would form until it had moved the Fermi level.", "At a charge of −1 the defect can capture a hole from the valence-band top, which frees 4.21 eV. Its luminescence isn't settled, since its levels aren't, so these numbers are only for information. The atoms then move, by 4.0 amu^½ Å in mass-weighted distance, and give 1.59 eV to phonons, so the emission peaks at 2.62 eV. Of that relaxation, 0.53 eV is the correction for the cell's size, mostly for the ions' polarisation beyond it. The motion and its forces are only those within the cell. By the forces that set off that motion, the phonons' mean energy is 112 meV, and so the Huang–Rhys factor is 14. That makes the band 0.99 eV wide at half its height in the cold, and 1.01 eV at 300 K. The two states' parabolas cross 1.1 eV up, which is the classical barrier to capture without light. Any error in HSE06's gap passes into these energies.", "At a charge of +1 at least one starting structure didn't settle, or rearranged the whole cell, and is left out."]}, "run_times": {"this_property": ["Our DFT code, r²SCAN single point (60 atoms, 12 k-points): 32 s on 4 vCPUs (Intel Xeon Platinum 8375C).", "Our DFT code, HSE06 single point (60 atoms, 8 k-points): 3.5 min on 32 vCPUs (Intel Xeon).", "Our DFT code, r²SCAN single point with band energies (60 atoms, 45 k-points, bands at 4 k-points): 18 s on 16 vCPUs (Intel Xeon).", "Our DFT code, r²SCAN DFPT Γ-point phonons, permittivity and Born charges with their ground state (60 atoms, 12 k-points, further k-points of its own for the field's response): 9 s on one H100 GPU.", "pydefect, finite-size charge corrections, 11 runs: 2 to 4 s each on 4 vCPUs, summing to 26 s.", "Its runs, timed or not, include those on the perfect crystal, and any on an element, but not those behind its hull of competing phases."]}}